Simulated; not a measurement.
{"formula": "SrAg2SiSe4", "space_group": "I222", "property": "effective masses", "method": {"name": "r²SCAN+rVV10 without spin–orbit coupling or phonons, as the bare bands' conductivity masses, averaged over each edge's carriers at 300 K", "program": "The DFT code and BoltzTraP2 26.3.1"}, "notes": ["A carrier's mass is the harmonic mean over directions.", "The distance to the next band is the least at one k-point, among the states within 0.1 eV of the edge.", "Coordinates of k are in the reciprocal axes of the conventional cell.", "The remaining notes are on the crystal's structure and ground state.", "r²SCAN+rVV10 puts Cu's and Ag's filled d levels too high, so such a compound's gap is typically 0.6 to 1.1 eV too narrow, and can close."], "caution": "Some of these results are doubtful; see the notes after them.", "structure": {"cell": {"a": 7.057, "b": 7.105, "c": 7.842}, "sites": [["Ag", "4i", 0, 0, 0.3091], ["Sr", "2b", 0.5, 0, 0], ["Si", "2d", 0, 0.5, 0], ["Se", "8k", 0.1868, 0.3097, 0.1624]], "relaxed_in": "r²SCAN+rVV10", "starting_structure": "a calculated one, made by putting other elements into a structure from the Materials Project or the Crystallography Open Database and relaxing it with the learned potential PET-OMat"}, "values": {"electron_mass_mₑ": 0.23, "electron_masses_by_direction_mₑ": {"along a": 0.15, "along b": 0.25, "along c": 0.38}, "electron_density_of_states_mass_mₑ": 0.24, "effective_density_of_conduction_states_at_300_K_per_cm3": 2.9e+18, "conduction_bottom_at": "Γ", "distance_to_the_next_conduction_band_eV": 1.5, "hole_mass_mₑ": 0.35, "hole_masses_by_direction_mₑ": {"along a": 0.26, "along b": 0.32, "along c": 0.66}, "hole_density_of_states_mass_mₑ": 0.37, "effective_density_of_valence_states_at_300_K_per_cm3": 5.6e+18, "valence_top_at": "zone-boundary point k = (0, 0, 1)", "distance_to_the_next_valence_band_eV": 1.7}, "ground_state": {"method": "r²SCAN+rVV10", "program": "dft", "energy_above_hull_meV_per_atom": 0, "magnetic_order": "none"}, "notes_on_the_results": {"notes": ["The gap of these bands, 0.50 eV, is well under HSE06's with spin–orbit coupling, 0.97, so a light band's mass is probably too light."], "on_the_method": {"known_error": "These bands' gap is far from HSE06's, which our tests don't cover, and a light band's mass can then be off by a factor of two or more."}}, "run_times": {"this_property": ["r²SCAN+rVV10 single point with band energies (8 atoms, 108 k-points, bands at 51 k-points): 20 s on 4 vCPUs (AMD EPYC).", "r²SCAN+rVV10 single point with band energies, 5 runs (8 atoms, 108 k-points): from 14 s (bands at 107 k-points) to 19 s (bands at 320 k-points) on 16 vCPUs (AMD EPYC), summing to 81 s.", "BoltzTraP2, band interpolation and Boltzmann transport (8 atoms, 2 bands, 502 irreducible k-points): 23 s on 4 vCPUs (AMD EPYC).", "Together these used 24 vCPU-minutes."]}}